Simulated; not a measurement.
{"material": "amorphous SiO₂/largely crystalline HfO₂ with an oxide layer of 75% Pm and 25% Lu", "family": "dipole layers between amorphous silica and largely crystalline hafnia", "design": {"dopant": "Pm", "codopant": "Lu", "share": 25}, "added_cations_1e14_per_cm2": {"Lu": 1.81, "Pm": 5.44}, "method": "Learned potentials made this structure. NEP89 quenched the two films, and PET-MAD relaxed them, and then, with every mass set to 25 u, melted the middle of the stack at 5000 K, held it at 3200 K for 4.5 ps, cooled it to 1400 K in 9 ps and then to 100 K, and relaxed it. r²SCAN in our DFT code at 500 eV (PAW, Γ point, dipole correction) then relaxed it for up to 12 steps, towards 0.12 eV/Å. Atoms tagged 0 stayed where the potentials put them, and those tagged 2 moved as one body. The undoped stacks' and crystalline oxides' values were calculated beforehand in our DFT code, with the same PAW files. A threshold shift is the vacuum step of a blank, which is the same stack with a layer of HfO₂, less this stack's. The learned potential is poor for open 4f shells, so it melted La in place of Pm, and only the DFT relaxation tells the two apart. There Pm is trivalent, with its 4f electrons held in the core, so their levels are left out of the gap.", "check_against_measurements": "This method missed its check: for six elements, differences between mean shifts were 0.32 V off, where 0.25 was allowed and predicting no change gives 0.44. That supports a large change's direction, and not its size. The other quantities are unchecked. No measured shift was compared for Lu. No measured shift was compared for Pm.", "limits": "There is no silicon channel, gate metal or fixed charge, and the layer was put at the interface by hand. The potentials have no explicit long-range electrostatics. PET-MAD's energies favour large dipoles more than r²SCAN's do, so it probably exaggerates differences between layers. The slab's free faces can set its gap. The melt's height is fixed by an assumed volume for each oxide, which the added thickness mostly repeats.", "note": "This is one small glass. Its step scatters from glass to glass by 0.6 to 1.2 V, depending on the layer, so only the mean of many is a prediction. A state's shares are as our DFT code divides it among the atoms, and another division would give other shares.", "caution": "Some of these results are doubtful; see the notes after them.", "zero_of_the_shifts": "The blank only adds HfO₂ to HfO₂, which should shift nothing, yet its vacuum step lies 0.26 ± 0.05 V from that of the stack with no layer, for an unknown cause. So the zero of these shifts is unsure by about that much, and those from the blank were mostly more negative than the measured ones.", "threshold_shift_of_all_cells_V": {"mean": -0.465, "standard_error": 0.071, "cells": 128, "mean_from_the_stack_with_no_layer": -0.201}, "r2SCAN": {"vacuum_step_hafnia_less_silica_eV": -1.067, "slab_gap_eV": 4.131, "highest_filled_state_shares": {"Si": 0.0, "O": 0.94, "Hf": 0.03, "Pm": 0.02, "Lu": 0.02}, "lowest_empty_state_shares": {"Si": 0.0, "O": 0.41, "Hf": 0.59, "Pm": 0.0, "Lu": 0.0}, "threshold_shift_V": -0.954, "largest_force_left_eV_per_angstrom": 0.084, "dopants": {"Lu": {"effective_coordination_number": 4.97, "oxygen_bond_angstrom": 2.167, "share_of_its_oxygens_on_Si": 0.45, "share_of_its_oxygens_on_Hf": 0.73}, "Pm": {"effective_coordination_number": 5.39, "oxygen_bond_angstrom": 2.361, "share_of_its_oxygens_on_Si": 0.36, "share_of_its_oxygens_on_Hf": 0.71}}, "Si_O_Si_bridges": 41, "oxygens_on_one_Si": 14, "O_O_bonds": 0}, "structure_from_the_learned_potentials": {"cell_angstrom": [10.5, 10.5, 29.0], "elements": "Si O O Si O O Si O O O O O O O O O O O Si Si O Si O O O O Si Si O O Si O O Si Si O Si O Si Si O O O O Si Si O O O O O O O Si Si O O O Si Si Si O O Si O O O Si O O O Si O Hf Hf O Hf O O O Hf O O Hf O O O O O O Hf Hf Hf O O O O Hf O Hf Hf O O Hf Hf O O Hf O Hf Hf O Hf O Hf O Hf O O O O O Hf O O Hf O O O Hf O O O O O O O O O O O Hf O Hf Pm O O Lu Lu O Pm O Pm Pm O Pm O O O O O O O Pm", "tags": "11011001011100100110111101100100010001010000011110010010001101101000101011122212211221222112121122221112122112222112111122112212112121122122111211111111111111111111", "positions_angstrom": [[5.798, 10.484, 10.638], [3.588, 6.507, 9.71], [6.627, 9.704, 5.245], [0.447, 9.2, 11.98], [10.064, 5.168, 11.734], [6.718, 4.893, 7.439], [4.509, 2.993, 8.152], [5.866, 2.988, 9.066], [7.6, 8.615, 7.537], [1.632, 9.931, 12.806], [4.158, 4.359, 11.618], [6.665, 7.629, 9.89], [5.556, 5.339, 5.102], [1.045, 4.351, 5.762], [4.384, 10.153, 9.83], [8.348, 3.036, 8.102], [1.243, 9.675, 5.376], [7.843, 4.681, 9.954], [0.725, 6.107, 12.428], [0.204, 8.68, 6.152], [4.81, 6.879, 11.847], [6.177, 7.655, 11.453], [5.794, 9.268, 11.771], [0.923, 9.322, 10.402], [4.457, 6.346, 7.221], [9.432, 9.832, 12.164], [3.684, 5.832, 11.21], [7.862, 9.688, 6.322], [9.864, 2.401, 6.065], [1.127, 5.725, 13.986], [4.021, 10.445, 8.262], [7.293, 3.114, 5.654], [2.915, 6.08, 5.129], [2.147, 6.409, 15.097], [3.371, 5.82, 8.284], [4.822, 3.277, 6.572], [7.117, 3.914, 8.682], [6.329, 1.263, 11.434], [1.555, 5.878, 6.018], [8.915, 4.165, 11.11], [3.652, 4.265, 8.702], [3.831, 10.454, 5.141], [1.917, 5.953, 7.599], [3.85, 1.557, 8.351], [6.113, 4.17, 6.1], [0.469, 2.214, 9.443], [2.144, 5.985, 11.683], [0.264, 7.635, 12.363], [6.952, 10.212, 9.538], [1.891, 1.73, 5.994], [5.171, 9.845, 7.28], [1.337, 7.44, 16.062], [8.015, 0.734, 6.81], [0.844, 2.901, 6.499], [8.833, 7.406, 18.992], [9.223, 9.119, 5.644], [2.683, 10.059, 7.426], [0.941, 3.118, 8.112], [10.43, 9.621, 9.166], [7.558, 8.766, 9.129], [2.395, 0.167, 5.939], [3.454, 7.242, 14.674], [7.383, 7.409, 12.456], [8.362, 2.306, 6.631], [10.307, 0.755, 8.994], [4.749, 7.971, 5.222], [0.517, 7.113, 5.761], [4.431, 6.442, 5.607], [9.079, 8.841, 9.628], [0.293, 8.938, 7.759], [1.673, 1.999, 10.454], [5.069, 9.499, 5.681], [8.797, 10.291, 16.671], [9.118, 0.25, 18.634], [10.256, 8.676, 16.328], [3.668, 9.113, 22.079], [4.786, 7.364, 22.368], [6.151, 0.362, 23.84], [7.827, 2.205, 16.286], [3.667, 5.618, 22.079], [4.784, 0.363, 22.365], [0.764, 0.169, 15.927], [9.156, 7.432, 17.415], [7.449, 9.107, 23.468], [3.668, 2.116, 22.077], [10.055, 7.202, 20.096], [8.919, 5.61, 22.08], [6.195, 2.108, 21.882], [8.593, 0.357, 23.89], [7.22, 0.702, 19.048], [0.967, 5.524, 19.688], [2.201, 9.112, 23.472], [4.342, 3.706, 16.749], [3.344, 3.865, 23.892], [5.242, 7.39, 20.071], [4.816, 3.849, 20.293], [8.593, 3.856, 23.889], [4.783, 3.866, 22.365], [8.598, 7.359, 23.896], [7.446, 2.107, 23.466], [7.861, 9.032, 13.594], [10.252, 1.799, 13.461], [5.116, 2.185, 17.806], [2.198, 2.114, 23.467], [9.486, 1.446, 15.349], [0.902, 3.864, 23.841], [8.92, 9.107, 22.079], [1.559, 9.137, 19.656], [7.929, 0.644, 14.011], [10.037, 7.359, 22.371], [10.033, 3.859, 22.366], [0.949, 9.102, 21.888], [7.448, 5.608, 23.468], [4.977, 0.314, 20.26], [6.154, 9.254, 19.681], [3.35, 7.366, 23.898], [0.899, 2.242, 19.795], [7.755, 6.21, 19.137], [10.499, 5.251, 17.983], [2.871, 9.243, 18.137], [6.197, 9.105, 21.884], [6.156, 7.359, 23.842], [5.851, 2.159, 19.678], [2.718, 2.421, 16.557], [6.152, 3.862, 23.84], [2.198, 5.614, 23.471], [10.29, 0.402, 20.308], [0.945, 2.107, 21.884], [1.995, 3.829, 19.005], [2.425, 0.46, 17.031], [6.196, 5.609, 21.883], [2.151, 7.189, 19.491], [0.946, 5.608, 21.886], [5.726, 9.028, 17.783], [9.245, 8.357, 14.696], [3.344, 0.365, 23.89], [8.918, 2.106, 22.076], [10.118, 3.29, 15.766], [0.907, 7.358, 23.847], [0.902, 0.364, 23.841], [7.158, 3.66, 19.309], [6.0, 5.428, 19.697], [5.102, 5.316, 17.842], [10.034, 0.358, 22.366], [5.556, 3.035, 12.876], [10.256, 3.911, 20.339], [5.298, 3.499, 15.14], [8.664, 1.38, 12.138], [1.195, 3.901, 16.895], [0.183, 9.345, 18.298], [6.279, 0.406, 16.291], [10.092, 2.038, 18.228], [4.023, 7.551, 17.331], [8.482, 4.065, 17.478], [2.119, 0.796, 19.114], [3.953, 9.399, 13.71], [8.01, 3.473, 12.253], [9.753, 2.876, 10.432], [6.178, 9.163, 14.627], [8.164, 8.862, 19.394], [4.014, 1.268, 13.196], [3.864, 10.259, 15.878], [2.72, 5.188, 16.088], [1.925, 1.869, 12.665]]}, "structure_after_r2SCAN": {"cell_angstrom": [10.5, 10.5, 29.0], "elements": "Si O O Si O O Si O O O O O O O O O O O Si Si O Si O O O O Si Si O O Si O O Si Si O Si O Si Si O O O O Si Si O O O O O O O Si Si O O O Si Si Si O O Si O O O Si O O O Si O Hf Hf O Hf O O O Hf O O Hf O O O O O O Hf Hf Hf O O O O Hf O Hf Hf O O Hf Hf O O Hf O Hf Hf O Hf O Hf O Hf O O O O O Hf O O Hf O O O Hf O O O O O O O O O O O Hf O Hf Pm O O Lu Lu O Pm O Pm Pm O Pm O O O O O O O Pm", "tags": "11011001011100100110111101100100010001010000011110010010001101101000101011122212211221222112121122221112122112222112111122112212112121122122111211111111111111111111", "positions_angstrom": [[5.818, 10.573, 10.598], [3.528, 6.557, 9.688], [6.627, 9.704, 5.245], [0.407, 9.218, 11.939], [10.0, 5.216, 11.643], [6.718, 4.893, 7.439], [4.509, 2.993, 8.152], [5.871, 2.979, 9.049], [7.6, 8.615, 7.537], [1.576, 9.954, 12.794], [4.38, 4.571, 11.558], [6.607, 7.698, 9.88], [5.556, 5.339, 5.102], [1.045, 4.351, 5.762], [4.405, 10.163, 9.826], [8.348, 3.036, 8.102], [1.243, 9.675, 5.376], [7.818, 4.733, 9.915], [0.669, 6.103, 12.352], [0.204, 8.68, 6.152], [4.631, 7.169, 11.808], [6.095, 7.751, 11.43], [5.868, 9.393, 11.77], [0.922, 9.361, 10.376], [4.457, 6.346, 7.221], [9.406, 9.866, 12.101], [3.669, 5.948, 11.209], [7.862, 9.688, 6.322], [9.864, 2.401, 6.065], [0.929, 5.728, 13.943], [4.021, 10.445, 8.262], [7.293, 3.114, 5.654], [2.915, 6.08, 5.129], [1.969, 6.557, 14.936], [3.371, 5.82, 8.284], [4.822, 3.277, 6.572], [7.117, 3.914, 8.682], [6.359, 1.372, 11.335], [1.555, 5.878, 6.018], [8.857, 4.197, 11.076], [3.652, 4.265, 8.702], [3.831, 10.454, 5.141], [1.917, 5.953, 7.599], [3.85, 1.557, 8.351], [6.113, 4.17, 6.1], [0.44, 2.24, 9.452], [2.122, 5.872, 11.692], [0.283, 7.646, 12.271], [6.957, 10.266, 9.491], [1.891, 1.73, 5.994], [5.171, 9.845, 7.28], [1.107, 7.391, 16.042], [8.015, 0.734, 6.81], [0.844, 2.901, 6.499], [8.351, 7.269, 18.71], [9.223, 9.119, 5.644], [2.683, 10.059, 7.426], [0.941, 3.118, 8.112], [10.417, 9.647, 9.152], [7.544, 8.804, 9.123], [2.395, 0.167, 5.939], [3.104, 7.479, 14.348], [7.257, 7.413, 12.453], [8.362, 2.306, 6.631], [10.302, 0.78, 8.969], [4.749, 7.971, 5.222], [0.517, 7.113, 5.761], [4.431, 6.442, 5.607], [9.067, 8.862, 9.615], [0.293, 8.938, 7.759], [1.599, 2.039, 10.514], [5.069, 9.499, 5.681], [8.442, 10.218, 16.529], [8.611, 0.087, 18.497], [10.012, 8.658, 16.231], [3.133, 9.018, 21.85], [4.25, 7.27, 22.139], [5.615, 0.267, 23.611], [7.43, 2.13, 16.214], [3.131, 5.524, 21.85], [4.248, 0.269, 22.136], [0.467, 0.181, 15.946], [8.738, 7.447, 17.164], [6.914, 9.012, 23.239], [3.133, 2.021, 21.848], [9.49, 7.033, 19.891], [8.383, 5.516, 21.85], [5.659, 2.013, 21.652], [8.058, 0.263, 23.661], [6.659, 0.539, 18.793], [0.467, 5.523, 19.493], [1.665, 9.017, 23.243], [3.995, 3.681, 16.466], [2.809, 3.771, 23.662], [4.705, 7.257, 19.81], [4.287, 3.736, 20.065], [8.058, 3.761, 23.66], [4.248, 3.772, 22.136], [8.063, 7.265, 23.667], [6.91, 2.012, 23.237], [7.719, 9.096, 13.523], [10.16, 1.828, 13.509], [4.522, 2.014, 17.562], [1.662, 2.019, 23.238], [9.187, 1.451, 15.33], [0.366, 3.769, 23.612], [8.384, 9.012, 21.85], [1.158, 9.293, 19.451], [7.795, 0.684, 13.891], [9.502, 7.264, 22.142], [9.498, 3.764, 22.137], [0.413, 9.008, 21.659], [6.913, 5.514, 23.239], [4.426, 0.197, 20.042], [5.644, 9.146, 19.446], [2.814, 7.271, 23.669], [0.375, 2.229, 19.545], [7.31, 6.022, 18.783], [10.033, 5.307, 17.78], [2.365, 9.293, 17.842], [5.661, 9.011, 21.655], [5.621, 7.265, 23.613], [5.264, 2.033, 19.44], [2.251, 2.604, 16.204], [5.616, 3.768, 23.611], [1.662, 5.52, 23.242], [9.876, 0.318, 20.103], [0.409, 2.013, 21.654], [1.448, 3.829, 18.728], [2.231, 0.598, 16.813], [5.66, 5.514, 21.654], [1.688, 7.21, 19.285], [0.411, 5.513, 21.657], [5.118, 8.904, 17.605], [9.158, 8.372, 14.524], [2.808, 0.27, 23.661], [8.382, 2.012, 21.847], [9.709, 3.319, 15.766], [0.371, 7.264, 23.618], [0.367, 0.269, 23.612], [6.635, 3.478, 19.157], [5.576, 5.265, 19.484], [4.657, 5.207, 17.702], [9.498, 0.263, 22.137], [5.482, 3.034, 12.731], [9.714, 3.866, 20.08], [5.007, 3.505, 14.908], [8.643, 1.428, 12.095], [0.843, 4.212, 16.55], [-0.313, 9.223, 18.243], [5.956, 0.31, 16.249], [9.476, 1.916, 18.121], [3.417, 7.335, 17.584], [8.186, 3.862, 17.531], [1.696, 0.858, 18.902], [3.931, 9.483, 13.585], [7.944, 3.518, 12.213], [9.696, 2.908, 10.394], [6.038, 9.234, 14.556], [7.629, 8.689, 19.178], [3.977, 1.302, 12.93], [3.642, 10.529, 15.581], [2.625, 5.371, 15.918], [1.812, 1.724, 12.677]]}, "notes_on_the_results": {"known_limit": "Where our DFT code holds a lanthanide's 4f shell in the core, it uses pslibrary's PAW files with an added f projector. That projector was set by agreement with VASP, so a repeat in VASP isn't wholly independent. "}, "run_times": ["melt and quench of 2 cells with the learned potential PET-MAD, 64 runs (164 atoms): 3,929 to 6,379 s each on 4 vCPUs (AMD EPYC).", "r²SCAN relaxation in our DFT code, 128 runs (164 atoms): 197 to 1,053 s each on 16 vCPUs (AMD EPYC, Intel Xeon).", "HSE06 single point in our DFT code, 4 runs (164 atoms): 778 to 956 s each on 16 vCPUs (AMD EPYC, Intel Xeon)."]}